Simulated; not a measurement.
{"formula": "Sr3Pt2Sn3", "space_group": "Cmcm", "property": "plasma frequency and Fermi velocity", "method": {"name": "r²SCAN", "program": "The DFT code and BoltzTraP2 26.3.1", "known_error": "In our tests on 28 metals, its plasma frequencies missed the measured ones by 13% in the median and were mostly too high, most of all in the magnets Fe and FeSn, at 1.7 and 2.6 times the measured."}, "notes": ["BoltzTraP2 interpolated the bands from 620 irreducible k-points. The sums over the Fermi surface are at 300 K, without spin–orbit coupling. The plasma frequency is Drude's, unscreened. All electrons are taken to have one mean free path λ, which isn't calculated. Correlations that make electrons heavier are left out."], "structure": {"cell": {"a": 4.695, "b": 11.563, "c": 16.105}, "sites": [["Sr", "4c", 0, 0.1389, 0.25], ["Sr", "8f", 0, 0.4274, 0.1106], ["Pt", "8f", 0, 0.287, 0.6044], ["Sn", "4c", 0, 0.8382, 0.25], ["Sn", "8f", 0, 0.1452, 0.0361]], "relaxed_in": "r²SCAN", "starting_structure": "a calculated one from the Alexandria database"}, "values": {"plasma_frequency_eV": 3.22, "rms_fermi_velocity_1e5_m_per_s": 4.28, "resistivity_times_mean_free_path_1e-16_ohm_m2": 22.3, "lowest_plasma_frequency_eV": 2.27, "highest_plasma_frequency_eV": 4.17, "resistivity_times_mean_free_path_along_best_axis_1e-16_ohm_m2": 13.6, "resistivity_times_mean_free_path_along_worst_axis_1e-16_ohm_m2": 39.3}, "ground_state": {"method": "r²SCAN", "program": "dft", "energy_above_hull_meV_per_atom": 25, "magnetic_order": "none"}, "notes_on_the_results": {"notes": ["The plasma frequency is 4.17 eV along a, 2.94 along c and 2.27 along b, with a root mean square of 3.22. On their own k-mesh, these sums have 0.59 states per eV and atom at the Fermi level.", "The resistivity times λ is 13.6 × 10⁻¹⁶ Ω m² along a, 28.2 along c and 39.3 along b, with a harmonic mean of 22.3."]}, "run_times": {"this_property": ["r²SCAN single point with band energies, 7 runs (16 atoms, 120 k-points): from 18 s (bands at 42 k-points) to 91 s (bands at 320 k-points) on 16 vCPUs (AMD EPYC), summing to 6.6 min.", "BoltzTraP2, band interpolation and Boltzmann transport, 4 runs (16 atoms, 9 bands): from 3 s (42 irreducible k-points) to 5 s (620 irreducible k-points) on 4 vCPUs (AMD EPYC), summing to 15 s.", "Together these used 1.8 vCPU-hours."]}}